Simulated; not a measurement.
{"material": "amorphous SiO₂/largely crystalline HfO₂ with an oxide layer of 75% Ta and 25% Ca", "family": "dipole layers between amorphous silica and largely crystalline hafnia", "design": {"dopant": "Ca", "codopant": "Ta", "share": 75}, "added_cations_1e14_per_cm2": {"Ca": 1.81, "Ta": 5.44}, "method": "Learned potentials made this structure. NEP89 quenched the two films, and PET-MAD relaxed them, and then, with every mass set to 25 u, melted the middle of the stack at 5000 K, held it at 3200 K for 4.5 ps, cooled it to 1400 K in 9 ps and then to 100 K, and relaxed it. r²SCAN at 500 eV (PAW, Γ point, dipole correction) then relaxed it for up to 12 steps, towards 0.12 eV/Å. Atoms tagged 0 stayed where the potentials put them, and those tagged 2 moved as one body. The undoped stacks' and crystalline oxides' values were calculated beforehand in the DFT code, with the same PAW files. A threshold shift is the vacuum step of a blank, which is the same stack with a layer of HfO₂, less this stack's.", "check_against_measurements": "This method missed its check: for six elements, differences between mean shifts were 0.32 V off, where 0.25 was allowed and predicting no change gives 0.44. That supports a large change's direction, and not its size. The other quantities are unchecked. No measured shift was compared for Ca.", "limits": "There is no silicon channel, gate metal or fixed charge, and the layer was put at the interface by hand. The potentials have no explicit long-range electrostatics. PET-MAD's energies favour large dipoles more than r²SCAN's do, so it probably exaggerates differences between layers. The slab's free faces can set its gap. The melt's height is fixed by an assumed volume for each oxide, which the added thickness mostly repeats.", "note": "This is one small glass. Its step scatters from glass to glass by 0.6 to 1.2 V, depending on the layer, so only the mean of many is a prediction. A state's shares are as the DFT code divides it among the atoms, and another division would give other shares.", "zero_of_the_shifts": "The blank only adds HfO₂ to HfO₂, which should shift nothing, yet its vacuum step lies 0.26 ± 0.05 V from that of the stack with no layer, for an unknown cause. So the zero of these shifts is unsure by about that much, and those from the blank were mostly more negative than the measured ones.", "threshold_shift_of_all_cells_V": {"mean": -0.268, "standard_error": 0.07, "cells": 128, "mean_from_the_stack_with_no_layer": -0.003}, "r2SCAN": {"vacuum_step_hafnia_less_silica_eV": 0.611, "slab_gap_eV": 3.014, "highest_filled_state_shares": {"Si": 0.0, "O": 0.95, "Hf": 0.05, "Ta": 0.0, "Ca": 0.0}, "lowest_empty_state_shares": {"Si": 0.02, "O": 0.38, "Hf": 0.04, "Ta": 0.55, "Ca": 0.01}, "threshold_shift_V": -2.406, "largest_force_left_eV_per_angstrom": 0.115, "dopants": {"Ca": {"effective_coordination_number": 5.28, "oxygen_bond_angstrom": 2.347, "share_of_its_oxygens_on_Si": 0.67, "share_of_its_oxygens_on_Hf": 0.33}, "Ta": {"effective_coordination_number": 4.57, "oxygen_bond_angstrom": 1.918, "share_of_its_oxygens_on_Si": 0.16, "share_of_its_oxygens_on_Hf": 0.68}}, "Si_O_Si_bridges": 43, "oxygens_on_one_Si": 9, "O_O_bonds": 0}, "structure_from_the_learned_potentials": {"cell_angstrom": [10.5, 10.5, 29.0], "elements": "Si O O Si O O Si O O O O O O O O O O O Si Si O Si O O O O Si Si O O Si O O Si Si O Si O Si Si O O O O Si Si O O O O O O O Si Si O O O Si Si Si O O Si O O O Si O O O Si O O O O Hf O O O O Hf O O O O Hf O O O O O O Hf O Hf O O Hf O O O O Hf Hf Hf Hf Hf O Hf Hf Hf Hf O Hf Hf Hf O Hf O O O O Hf O Hf O O O O O O O O O O Hf O O Hf O Hf O O Ta O O O O O O Ca O O O Ta Ta O O Ta Ta O O Ta O O Ca O O", "tags": "0010011010001101100100001001101110110010011110000110110111001001011101011112112111121122221212222122122211212111212211221112211122121222112221121111111111111111111111111", "positions_angstrom": [[9.808, 4.388, 5.848], [6.827, 3.411, 7.642], [9.708, 6.955, 12.07], [0.954, 9.727, 6.296], [6.502, 7.398, 5.3], [4.876, 6.688, 9.747], [2.941, 4.488, 9.057], [2.878, 5.903, 8.204], [8.62, 7.899, 9.657], [0.759, 0.532, 5.31], [5.803, 4.938, 5.852], [9.678, 7.114, 7.303], [8.552, 4.038, 12.1], [4.744, 0.669, 11.256], [9.866, 4.404, 7.463], [3.061, 8.382, 8.952], [0.036, 0.736, 12.817], [4.779, 7.23, 7.137], [6.358, 0.833, 6.284], [8.312, 9.574, 10.331], [8.28, 4.0, 5.454], [10.03, 7.358, 5.74], [0.396, 3.266, 5.355], [7.738, 0.859, 7.182], [6.644, 3.983, 10.123], [0.888, 8.255, 5.614], [6.811, 3.658, 6.045], [9.98, 7.011, 10.557], [2.454, 9.75, 11.018], [4.859, 0.7, 7.0], [10.303, 4.218, 8.993], [2.918, 7.206, 11.373], [5.019, 5.921, 15.534], [3.263, 0.778, 7.434], [5.817, 3.288, 8.873], [3.365, 4.758, 10.616], [3.914, 7.117, 8.48], [10.159, 9.804, 7.318], [6.161, 0.873, 10.511], [6.037, 6.415, 6.495], [4.265, 3.652, 8.461], [10.049, 5.167, 14.23], [5.836, 1.714, 9.203], [1.42, 3.862, 9.055], [4.127, 6.121, 11.106], [0.844, 1.93, 6.16], [7.196, 6.24, 7.653], [6.655, 10.052, 5.302], [10.175, 5.834, 5.174], [2.395, 1.579, 11.793], [10.033, 5.665, 9.693], [2.39, 1.992, 6.723], [0.705, 8.009, 10.153], [3.192, 0.667, 10.714], [7.415, 8.677, 5.697], [8.708, 9.545, 11.828], [9.243, 3.205, 9.757], [3.14, 0.941, 9.093], [9.21, 0.554, 7.829], [8.287, 7.394, 8.072], [1.549, 1.035, 13.112], [6.299, 2.237, 5.439], [8.869, 8.301, 5.052], [2.274, 8.309, 10.37], [10.222, 1.77, 7.36], [7.349, 1.777, 11.301], [6.726, 9.897, 10.151], [7.976, 3.29, 10.809], [7.6, 8.695, 7.339], [9.061, 0.167, 9.391], [2.43, 9.941, 6.964], [8.672, 4.497, 13.68], [6.476, 3.036, 16.979], [9.826, 5.581, 20.25], [1.966, 0.791, 17.474], [6.187, 9.085, 23.936], [5.909, 4.274, 18.502], [2.62, 7.914, 19.9], [2.689, 9.087, 23.938], [9.149, 2.241, 18.381], [9.458, 0.036, 20.088], [8.381, 2.52, 16.427], [2.105, 10.087, 13.797], [4.433, 6.682, 21.934], [1.201, 3.3, 18.981], [3.337, 8.434, 16.611], [4.432, 2.684, 23.51], [9.685, 6.646, 23.895], [0.935, 9.406, 22.125], [2.685, 3.832, 23.948], [4.762, 0.57, 17.941], [6.183, 1.391, 23.881], [0.944, 5.99, 18.156], [2.686, 0.022, 22.405], [0.928, 1.436, 21.925], [6.187, 0.022, 22.408], [4.431, 1.431, 21.924], [4.664, 8.511, 18.624], [9.687, 0.026, 22.411], [9.687, 9.089, 23.943], [0.897, 9.153, 18.631], [4.436, 9.404, 22.119], [7.936, 1.435, 21.929], [4.437, 7.938, 23.515], [10.453, 0.566, 18.394], [7.724, 9.516, 19.44], [0.933, 2.684, 23.515], [0.663, 7.328, 19.73], [6.18, 3.833, 23.938], [0.344, 5.842, 15.903], [7.814, 6.398, 19.815], [9.839, 4.128, 18.724], [7.938, 7.938, 23.515], [5.933, 5.5, 20.318], [6.184, 5.272, 22.414], [2.684, 5.273, 22.42], [4.516, 7.024, 19.931], [10.474, 1.79, 16.305], [0.936, 7.94, 23.52], [9.683, 1.393, 23.886], [4.55, 10.243, 15.244], [3.834, 2.279, 15.926], [3.014, 0.254, 20.129], [9.685, 5.276, 22.421], [7.939, 6.684, 21.933], [2.904, 9.57, 18.542], [6.56, 7.989, 20.137], [6.233, 0.154, 20.246], [7.936, 4.158, 22.128], [7.94, 9.407, 22.123], [9.052, 10.039, 17.48], [2.686, 6.645, 23.891], [6.719, 7.892, 15.255], [2.681, 1.391, 23.876], [0.935, 4.159, 22.133], [6.189, 6.642, 23.886], [5.43, 7.521, 17.024], [1.542, 7.447, 14.848], [4.431, 4.155, 22.123], [7.934, 2.686, 23.515], [9.683, 3.835, 23.947], [4.762, 1.476, 19.83], [2.73, 5.356, 20.264], [0.931, 6.687, 21.937], [5.832, 6.562, 14.079], [8.984, 9.561, 14.659], [7.915, 4.51, 18.999], [7.174, 0.98, 15.661], [9.541, 4.43, 16.775], [6.046, 2.897, 19.875], [1.785, 2.143, 14.282], [10.451, 8.798, 13.143], [4.364, 7.922, 13.829], [5.111, 5.922, 12.35], [8.453, 3.089, 14.469], [1.846, 2.278, 16.149], [5.269, 1.106, 16.225], [6.681, 6.334, 17.95], [9.141, 7.917, 19.454], [3.009, 8.703, 14.794], [2.564, 4.558, 18.584], [4.192, 5.85, 18.174], [1.832, 4.19, 16.492], [8.367, 8.758, 16.164], [6.897, 8.977, 17.515], [3.899, 3.24, 18.606], [8.43, 0.874, 13.396], [9.499, 7.298, 16.317], [7.414, 5.519, 13.913]]}, "structure_after_r2SCAN": {"cell_angstrom": [10.5, 10.5, 29.0], "elements": "Si O O Si O O Si O O O O O O O O O O O Si Si O Si O O O O Si Si O O Si O O Si Si O Si O Si Si O O O O Si Si O O O O O O O Si Si O O O Si Si Si O O Si O O O Si O O O Si O O O O Hf O O O O Hf O O O O Hf O O O O O O Hf O Hf O O Hf O O O O Hf Hf Hf Hf Hf O Hf Hf Hf Hf O Hf Hf Hf O Hf O O O O Hf O Hf O O O O O O O O O O Hf O O Hf O Hf O O Ta O O O O O O Ca O O O Ta Ta O O Ta Ta O O Ta O O Ca O O", "tags": "0010011010001101100100001001101110110010011110000110110111001001011101011112112111121122221212222122122211212111212211221112211122121222112221121111111111111111111111111", "positions_angstrom": [[9.808, 4.388, 5.848], [6.827, 3.411, 7.642], [9.794, 7.03, 12.027], [0.954, 9.727, 6.296], [6.502, 7.398, 5.3], [4.854, 6.682, 9.751], [2.931, 4.485, 9.05], [2.878, 5.903, 8.204], [8.596, 7.917, 9.643], [0.759, 0.532, 5.31], [5.803, 4.938, 5.852], [9.678, 7.114, 7.303], [8.493, 4.162, 12.045], [4.713, 0.733, 11.25], [9.866, 4.404, 7.463], [3.082, 8.404, 8.916], [-0.093, 0.866, 12.665], [4.779, 7.23, 7.137], [6.358, 0.833, 6.284], [8.26, 9.596, 10.326], [8.28, 4.0, 5.454], [10.03, 7.358, 5.74], [0.396, 3.266, 5.355], [7.738, 0.859, 7.182], [6.614, 4.022, 10.101], [0.888, 8.255, 5.614], [6.811, 3.658, 6.045], [10.004, 7.07, 10.51], [2.472, 9.757, 10.989], [4.859, 0.7, 7.0], [10.295, 4.242, 9.0], [2.824, 7.187, 11.291], [4.907, 6.035, 15.482], [3.263, 0.778, 7.434], [5.809, 3.302, 8.868], [3.341, 4.743, 10.603], [3.914, 7.117, 8.48], [10.159, 9.804, 7.318], [6.133, 0.909, 10.505], [6.037, 6.415, 6.495], [4.265, 3.652, 8.461], [9.953, 5.283, 14.157], [5.827, 1.729, 9.181], [1.406, 3.867, 9.036], [4.063, 6.125, 11.098], [0.844, 1.93, 6.16], [7.196, 6.24, 7.653], [6.655, 10.052, 5.302], [10.175, 5.834, 5.174], [2.313, 1.633, 11.703], [10.031, 5.704, 9.666], [2.39, 1.992, 6.723], [0.688, 8.072, 10.01], [3.161, 0.694, 10.702], [7.415, 8.677, 5.697], [8.613, 9.559, 11.826], [9.224, 3.238, 9.752], [3.134, 0.953, 9.076], [9.21, 0.554, 7.829], [8.287, 7.394, 8.072], [1.412, 1.156, 13.019], [6.299, 2.237, 5.439], [8.869, 8.301, 5.052], [2.251, 8.338, 10.311], [10.222, 1.77, 7.36], [7.322, 1.828, 11.273], [6.681, 9.931, 10.116], [7.947, 3.344, 10.795], [7.6, 8.695, 7.339], [9.042, 0.167, 9.384], [2.43, 9.941, 6.964], [8.569, 4.635, 13.63], [6.276, 3.2, 16.861], [9.639, 5.762, 20.13], [1.778, 0.97, 17.352], [5.981, 9.279, 23.823], [5.713, 4.451, 18.401], [2.422, 8.108, 19.791], [2.483, 9.282, 23.825], [8.958, 2.402, 18.278], [9.279, 0.212, 19.992], [8.181, 2.684, 16.357], [1.943, 10.212, 13.692], [4.228, 6.877, 21.821], [1.023, 3.479, 18.836], [3.158, 8.585, 16.508], [4.226, 2.879, 23.397], [9.48, 6.84, 23.782], [0.73, 9.601, 22.012], [2.48, 4.027, 23.834], [4.573, 0.758, 17.821], [5.977, 1.586, 23.768], [0.782, 6.183, 18.042], [2.48, 0.216, 22.291], [0.722, 1.631, 21.812], [5.982, 0.217, 22.295], [4.226, 1.626, 21.811], [4.481, 8.7, 18.52], [9.481, 0.221, 22.298], [9.481, 9.284, 23.83], [0.704, 9.33, 18.52], [4.231, 9.599, 22.006], [7.73, 1.63, 21.816], [4.232, 8.133, 23.401], [10.281, 0.728, 18.332], [7.523, 9.697, 19.375], [0.727, 2.879, 23.402], [0.467, 7.51, 19.633], [5.975, 4.028, 23.824], [0.198, 5.984, 15.848], [7.622, 6.57, 19.715], [9.638, 4.284, 18.641], [7.733, 8.133, 23.402], [5.732, 5.682, 20.193], [5.978, 5.467, 22.301], [2.478, 5.468, 22.307], [4.321, 7.218, 19.837], [10.29, 1.993, 16.164], [0.73, 8.135, 23.407], [9.478, 1.588, 23.772], [4.357, 10.404, 15.141], [3.653, 2.455, 15.794], [2.801, 0.451, 19.994], [9.48, 5.47, 22.308], [7.733, 6.879, 21.82], [2.715, 9.742, 18.44], [6.361, 8.16, 20.029], [6.018, 0.334, 20.125], [7.731, 4.353, 22.015], [7.734, 9.602, 22.009], [8.888, 10.238, 17.376], [2.48, 6.84, 23.778], [6.579, 8.059, 15.176], [2.476, 1.586, 23.763], [0.729, 4.354, 22.02], [5.983, 6.837, 23.772], [5.265, 7.704, 16.954], [1.406, 7.612, 14.728], [4.225, 4.35, 22.01], [7.728, 2.881, 23.402], [9.477, 4.03, 23.834], [4.562, 1.669, 19.729], [2.524, 5.539, 20.148], [0.726, 6.882, 21.824], [5.724, 6.692, 14.048], [8.856, 9.716, 14.616], [7.718, 4.685, 18.881], [6.998, 1.143, 15.566], [9.363, 4.608, 16.695], [5.864, 3.072, 19.755], [1.623, 2.278, 14.168], [10.345, 8.887, 13.176], [4.248, 8.031, 13.74], [5.012, 5.946, 12.35], [8.296, 3.227, 14.388], [1.652, 2.452, 16.047], [5.08, 1.293, 16.115], [6.512, 6.515, 17.84], [8.944, 8.097, 19.348], [2.89, 8.846, 14.692], [2.382, 4.756, 18.466], [4.011, 6.048, 18.066], [1.672, 4.379, 16.369], [8.216, 8.915, 16.115], [6.729, 9.158, 17.435], [3.708, 3.424, 18.498], [8.342, 1.014, 13.398], [9.363, 7.466, 16.238], [7.331, 5.673, 13.85]]}, "run_times": ["melt and quench of 2 cells with the learned potential PET-MAD, 64 runs (169 atoms): 2,121 to 4,996 s each on 4 vCPUs (AMD EPYC, Intel Xeon).", "r²SCAN relaxation, 128 runs (169 atoms): 104 to 1,045 s each on 16 vCPUs (AMD EPYC, Intel Xeon).", "HSE06 single point, 4 runs (169 atoms): 406 to 755 s each on 16 vCPUs (AMD EPYC)."]}